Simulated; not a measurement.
{"formula": "SiP2", "space_group": "Pbam", "property": "point defect", "of": {"defect": "Ge on P's site", "site": ["P", "4h", 0.1109, 0.6145, 0.5]}, "method": {"name": "r²SCAN+rVV10 supercell at one k-point, searched from several starting structures in PBEsol, corrected for its size, and set against HSE06's band edges", "program": "VASP 6.6.1, with our DFT code for the band edges and the permittivity, and pydefect 0.10.1 for the correction", "known_error": "Twenty-four acceptors' levels were 0.26 eV from measured ones on average, and mostly too deep; formation energies were 0.5 eV off for Schottky and Frenkel pairs, nearly all in halides, and a like calculation of neutral oxygen vacancies was 0.8 eV off."}, "notes": ["Only the nearest neighbours are listed, so longer bonds may be left out.", "The remaining notes are on the crystal's structure and ground state.", "The gap in r²SCAN+rVV10 is typically 20 to 30% too narrow, by our tests."], "caution": "Some of these results are doubtful; see the notes after them.", "structure": {"cell": {"a": 9.917, "b": 14.535, "c": 3.439}, "sites": [["Si", "4g", 0.093, 0.1505, 0], ["Si", "4h", 0.1895, 0.7661, 0.5], ["P", "4g", 0.1709, 0.2959, 0], ["P", "4g", 0.2277, 0.5529, 0], ["P", "4h", 0.0422, 0.8849, 0.5], ["P", "4h", 0.1109, 0.6145, 0.5]], "relaxed_in": "r²SCAN+rVV10", "starting_structure": "a calculated one from the Materials Project"}, "values": {"host_band_gap_eV": 1.88, "stable_charges": [0, -1], "further_charges_may_be_stable": true, "transition_levels": [{"charges": "0/-1", "above_valence_band_eV": 0.9, "below_conduction_band_eV": 0.97}], "formation_energy_with_fermi_level_at_valence_band_top_eV": {"0": 0.8, "-1": 1.71}, "formation_energy_with_fermi_level_in_mid_gap_eV": 0.77, "growth_for_these_energies": {"favours_the_defect": "most", "chemical_potentials_from_elements_at_0_K_eV": {"Ge": 0.0, "P": -0.1}, "in_equilibrium_with": ["elemental Ge", "solid SiP from the Materials Project"]}, "unpaired_electrons": {"0": 1, "-1": 0}, "capture_of_a_carrier": {"charge_before": 0, "captures": "electron", "zero_phonon_line_eV": 0.98, "relaxation_energy_eV": 0.29, "mean_phonon_energy_meV": 27, "huang_rhys_factor": 10.9, "classical_barrier_to_nonradiative_capture_eV": 0.4, "emission_peak_if_radiative_eV": 0.68, "emission_width_at_300_K_eV": 0.3}}, "ground_state": {"method": "r²SCAN+rVV10", "program": "our DFT code", "energy_above_hull_meV_per_atom": 23, "magnetic_order": "none"}, "notes_on_the_results": {"notes": ["Charges from +1 to −1 were calculated, in a supercell of 72 atoms whose images lie 9.9 Å apart. There, at one mean-value k-point, away from Γ, VASP relaxed ten defect structures with PBEsol, and then, with r²SCAN+rVV10, the best at each charge that the defect held. A relaxation stops, often at its first step in the second functional, once it is predicted to gain under 4 meV more in the first or 8 meV in the second, and that gain is counted. One that runs out of steps may have up to 50 meV left. The size correction (after Kumagai and Oba) uses a static permittivity of 7.4 to 10.9 by axis. Of three sites it is on the one that is lowest at a charge of −1, by 0.59 and 0.67 eV in PBEsol. Its other charges were started only there, and on another site its levels may differ. Of the four sites that P has, only three were calculated.", "Aligned by the mean electrostatic potential, HSE06's valence-band top lies 0.30 eV below r²SCAN+rVV10's, and its conduction-band bottom 0.17 eV above r²SCAN+rVV10's, whose gap is 1.41 eV with the supercell's settings. Unless it is said below, a deep level stays put while those edges move, so its depth changes by that edge's shift.", "At a charge of −1, it has 2 P at 2.44 Å and 1 Si at 2.50 Å, where P had 2 P at 2.26 Å and 1 Si at 2.34 Å, and lies 0.3 Å off the site. At a charge of 0, with one unpaired electron and 47% of the atoms' spin on one Ge, it has 2 P at 2.39 Å and 1 Si at 2.45 Å, where P had 2 P at 2.26 Å and 1 Si at 2.34 Å. At a charge of +1, it has 2 P at 2.39 Å and 1 Si at 2.43 Å, where P had 2 P at 2.26 Å and 1 Si at 2.34 Å.", "At a charge of 0 the defect can capture an electron from the conduction-band bottom, which frees 0.98 eV. The atoms then move, by 3.1 amu^½ Å in mass-weighted distance, and give 0.29 eV to phonons, so the emission peaks at 0.68 eV. By the forces that set off that motion, the phonons' mean energy is 27 meV, and so the Huang–Rhys factor is 11. That makes the band 0.21 eV wide at half its height in the cold, and 0.30 eV at 300 K. The two states' parabolas cross 0.40 eV up, which is the classical barrier to capture without light. Any error in HSE06's gap passes into these energies. Stiff modes rule the phonons' mean energy, so the Huang–Rhys factor is a lower bound. In our tests in GaN, this method's emission peaks were 0.15 to 0.9 eV too low.", "The energy at a charge of +1 turns on whether one of its orbitals shifts with a band edge from r²SCAN to HSE06, so neither that nor its levels are settled. Whether a charge more positive than 0 is stable isn't known, since that turns on an energy that this method can't give.", "These numbers aren't settled, and are only for information. With the Fermi level at the valence-band top, the formation energy came out at 0.50 eV at a charge of +1. Counted from the valence-band top, the runs put the level (+1/0) at 0.30 eV.", "With the Fermi level less than 0.17 eV below the conduction-band bottom its energy is below zero, so it would form until it had pushed the Fermi level back.", "The remaining notes are on the crystal's structure and ground state.", "The crystal lies 23 meV per atom above another structure of this formula, a measured one (COD 8104412) in space group Pa-3, whose strongest bonds, judged by their lengths, form a three-dimensional network."]}, "run_times": {"this_property": ["Our DFT code, r²SCAN single point (24 atoms, 20 k-points): 10 s on 4 vCPUs (AMD EPYC).", "Our DFT code, r²SCAN single point (24 atoms, 84 k-points): 7 s on 16 vCPUs (AMD EPYC).", "Our DFT code, r²SCAN single point with band energies, 2 runs (24 atoms, 20 k-points): 8 s (bands at 24 k-points) and 10 s (bands at 43 k-points) on 16 vCPUs (AMD EPYC).", "Our DFT code, r²SCAN single point with band energies, 2 runs (24 atoms): 11 s (20 k-points, bands at 7 k-points) and 17 s (42 k-points, bands at 4 k-points) on 4 vCPUs.", "Our DFT code, HSE06 single point with band energies (24 atoms, 32 k-points, bands at 4 k-points): 3.3 min on 32 vCPUs (Intel Xeon).", "Our DFT code, r²SCAN DFPT Γ-point phonons, permittivity and Born charges with their ground state (24 atoms, 60 k-points, further k-points of its own for the field's response): 89 s on 16 vCPUs (AMD EPYC).", "pydefect, finite-size charge corrections, 11 runs: 2 to 3 s each on 4 vCPUs (AMD EPYC), summing to 24 s.", "Its runs, timed or not, include those on the perfect crystal, and any on an element, but not those behind its hull of competing phases."]}}